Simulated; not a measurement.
{"formula": "ScHfNi4Ga2", "space_group": "P-6m2", "property": "plasma frequency and Fermi velocity", "method": {"name": "r²SCAN", "program": "The DFT code and BoltzTraP2 26.3.1", "known_error": "In our tests on 28 metals, its plasma frequencies missed the measured ones by 13% in the median and were mostly too high, most of all in the magnets Fe and FeSn, at 1.7 and 2.6 times the measured."}, "notes": ["BoltzTraP2 interpolated the bands from 150 irreducible k-points. The sums over the Fermi surface are at 300 K, without spin–orbit coupling. The plasma frequency is Drude's, unscreened. All electrons are taken to have one mean free path λ, which isn't calculated. Correlations that make electrons heavier are left out."], "values": {"plasma_frequency_eV": 4.41, "rms_fermi_velocity_1e5_m_per_s": 4.05, "resistivity_times_mean_free_path_1e-16_ohm_m2": 10.9, "lowest_plasma_frequency_eV": 3.17, "highest_plasma_frequency_eV": 4.91, "resistivity_times_mean_free_path_along_best_axis_1e-16_ohm_m2": 8.95, "resistivity_times_mean_free_path_along_worst_axis_1e-16_ohm_m2": 19.6}, "structure": {"cell": {"a": 4.04, "c": 8.031}, "sites": [["Sc", "1a", 0, 0, 0], ["Hf", "1d", "1/3", "2/3", 0.5], ["Ni", "2g", 0, 0, 0.3378], ["Ni", "2h", "1/3", "2/3", 0.1707], ["Ga", "2i", "2/3", "1/3", 0.246]], "relaxed_in": "r²SCAN", "starting_structure": "a calculated one from the Open Quantum Materials Database"}, "ground_state": {"method": "r²SCAN", "program": "dft", "energy_above_hull_meV_per_atom": 10, "magnetic_order": "none"}, "notes_on_the_results": {"notes": ["The plasma frequency is 4.91 eV in the ab plane and 3.17 along c, with a root mean square of 4.41. On their own k-mesh, these sums have 0.64 states per eV and atom at the Fermi level.", "The resistivity times λ is 8.95 × 10⁻¹⁶ Ω m² in the ab plane and 19.6 along c, with a harmonic mean of 10.9."]}, "run_times": {"this_property": ["r²SCAN single point with band energies, 2 runs (8 atoms, 500 k-points): 23 s (bands at 76 k-points) and 28 s (bands at 150 k-points) on 4 vCPUs (AMD EPYC).", "r²SCAN single point with band energies (8 atoms, 500 k-points, bands at 320 k-points): 19 s on 16 vCPUs (AMD EPYC).", "BoltzTraP2, band interpolation and Boltzmann transport, 2 runs (8 atoms, 5 bands): 5 s (76 irreducible k-points) and 5 s (150 irreducible k-points) on 4 vCPUs (AMD EPYC).", "Together these used 9.1 vCPU-minutes."]}}